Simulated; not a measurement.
{"formula": "GaAlSb2", "space_group": "P-4m2", "property": "a dopant's or impurity's charge states, levels and formation energy", "of": {"defect": "Ta on Ga's site"}, "series": ["Guests on Ga's site in GaAlSb2 (P-4m2)", "Ta on Ga's site in different crystals"], "results": {"r²SCAN+rVV10": {"method": {"name": "r²SCAN+rVV10 supercell at one k-point, searched from several starting structures in PBEsol, corrected for its size, and set against HSE06's band edges, with the energies of the states that are stable or nearly so from a larger supercell of 96 atoms at four k-points", "program": "VASP 6.6.1 for the supercells and the alignment of the band edges, and our DFT code for the host's permittivities, gap in HSE06 and competing phases, with our own scripts for the search, the relaxations and the size correction", "known_error": "As it's run here, against 33 measured levels of 4d and 5d metals on a site (21 in Si or Ge), this method was 0.18 eV off on average, or 14% of the gap (35% at worst), and mostly too high, where guessing mid-gap is 26% off. Any that it didn't find in the gap (5) count as at its edge. That passed our mark. The tests of the method as it's run here weren't blind: the calculation, and our rules for which values count, were refined after results on those cases had been seen, though nothing was fitted to them. Formation energies were checked only for 8 interstitial 3d metals in Si, and were 0.43 eV (16%) from measured ones on average, and mostly too low.", "formation_energies": "They are VASP's, all raised by 0.01 eV, which is our DFT code's difference from it on single points at a charge of 0, each with its own elements. That is because VASP's PAW files here are lighter."}, "values": {"host_band_gap_in_HSE06_eV": 1.09, "stable_charges": [1, 0], "transition_levels": [{"charges": "+1/0", "above_valence_band_eV": 0.29, "below_conduction_band_eV": 0.8}], "formation_energy_with_fermi_level_at_valence_band_top_eV": {"+2": 2.7, "+1": 2.63, "0": 2.92, "-1": 4.34, "-2": 5.6}, "formation_energy_with_fermi_level_in_mid_gap_eV": 2.92, "growth_for_these_energies": {"favours_the_defect": "most", "chemical_potentials_from_elements_at_0_K_eV": {"Ta": -0.41, "Ga": -0.32}, "in_equilibrium_with": ["solid GaSb from the Materials Project", "solid TaSb₂ from the Materials Project", "solid Ta₃Ga₂ from the Materials Project"]}, "unpaired_electrons": {"+1": 1, "0": 2}, "capture_of_a_carrier": {"check_of_the_relaxation_energy": {"method": "r²SCAN+rVV10 in VASP, on its own structures, corrected for each cell's size", "in_the_first_supercell_at_one_k_point_eV": 0.07, "in_96_atoms_with_four_k_points_eV": 0.07}, "charge_before": 1, "captures": "electron", "zero_phonon_line_eV": 0.8, "relaxation_energy_eV": 0.07, "mean_phonon_energy_meV": null, "huang_rhys_factor": null, "classical_barrier_to_nonradiative_capture_eV": null, "emission_peak_if_radiative_eV": 0.73, "emission_width_at_300_K_eV": 0.14}}, "bader_charges": {"method": "Bader's partition of r²SCAN+rVV10's density in our DFT code, on VASP's structures and spins, in units of e. They are usually much smaller than formal charges.", "by_the_cell's_charge": {"+1": {"guest": 1.12, "atom_that_it_replaces": 0.4, "nearest_neighbours": [{"element": "Sb", "count": 4, "mean_charge": -1.19, "in_the_perfect_crystal": -1.12}]}, "0": {"guest": 1.0, "atom_that_it_replaces": 0.4, "nearest_neighbours": [{"element": "Sb", "count": 4, "mean_charge": -1.26, "in_the_perfect_crystal": -1.12}]}}}, "second_code": {"method": "Our DFT code repeated the stable states in r²SCAN+rVV10 as single points on VASP's structures and spins, with its own PAW files and its own energies of the elements. It then searched each for a lower electronic state, with the spin free and the atoms held. The structures, the band edges, any change in a larger supercell and any hydrogen-like estimate are taken from the first calculation, so those aren't checked.", "levels_above_valence_band": {"(+1/0)": {"VASP_eV": 0.29, "dft_eV": 0.29, "difference_as_percent_of_the_gap": 0.3}}, "formation_energy_from_the_elements_in_mid_gap": {"VASP_eV": 2.82, "dft_eV": 2.83, "difference_as_percent": 0.2}, "search_by_charge": {"+1": "It found no state more than 0.05 eV lower.", "0": "It found no state more than 0.05 eV lower."}}}, "HSE06": {"method": {"name": "HSE06 supercell at one k-point, with the atoms relaxed from where r²SCAN+rVV10 left them after a search in PBEsol, and corrected for its size, with r²SCAN+rVV10's changes of energy in a larger supercell of 96 atoms at four k-points", "program": "Our DFT code, after the semilocal runs in VASP 6.6.1, with our own scripts for the search, the relaxations and the size correction", "known_error": "As it's run here, against 33 measured levels of 4d and 5d metals on a site (21 in Si or Ge), this method was 0.12 eV off on average, or 10% of the gap (32% at worst), and mostly too high, where guessing mid-gap is 26% off. Any that it didn't find in the gap (6) count as at its edge. That passed our mark. The tests of the method as it's run here weren't blind: the calculation, and our rules for which values count, were refined after results on those cases had been seen, though nothing was fitted to them."}, "values": {"host_band_gap_eV": 1.09, "stable_charges": [1, 0], "transition_levels": [{"charges": "+1/0", "above_valence_band_eV": 0.21, "below_conduction_band_eV": 0.89}], "capture_of_a_carrier": {"check_of_the_relaxation_energy": {"method": "r²SCAN+rVV10 in VASP, on its own structures, corrected for each cell's size", "in_the_first_supercell_at_one_k_point_eV": 0.07, "in_96_atoms_with_four_k_points_eV": 0.07}, "charge_before": 1, "captures": "electron", "zero_phonon_line_eV": 0.89, "relaxation_energy_eV": 0.08, "mean_phonon_energy_meV": null, "huang_rhys_factor": null, "classical_barrier_to_nonradiative_capture_eV": null, "emission_peak_if_radiative_eV": 0.81, "emission_width_at_300_K_eV": 0.15}}}, "DD-RSH-CAM": {"method": {"name": "DD-RSH-CAM supercell at one k-point, with the atoms relaxed from where r²SCAN+rVV10 left them after a search in PBEsol, and corrected for its size, with r²SCAN+rVV10's changes of energy in a larger supercell of 96 atoms at four k-points", "program": "Our DFT code, after the semilocal runs in VASP 6.6.1, with our own scripts for the search, the relaxations and the size correction", "known_error": "As it's run here, against 31 measured levels of 4d and 5d metals on a site (21 in Si or Ge), this method was 0.17 eV off on average, or 13% of the gap (32% at worst), and mostly too high, where guessing mid-gap is 25% off. Any that it didn't find in the gap (6) count as at its edge. That passed our mark. It gave no value for 2 more. The tests of the method as it's run here weren't blind: the calculation, and our rules for which values count, were refined after results on those cases had been seen, though nothing was fitted to them."}, "values": {"host_band_gap_eV": 1.16, "stable_charges": [1, 0], "transition_levels": [{"charges": "+1/0", "above_valence_band_eV": 0.18, "below_conduction_band_eV": 0.98}], "capture_of_a_carrier": {"check_of_the_relaxation_energy": {"method": "r²SCAN+rVV10 in VASP, on its own structures, corrected for each cell's size", "in_the_first_supercell_at_one_k_point_eV": 0.07, "in_96_atoms_with_four_k_points_eV": 0.07}, "charge_before": 1, "captures": "electron", "zero_phonon_line_eV": 0.98, "relaxation_energy_eV": 0.08, "mean_phonon_energy_meV": null, "huang_rhys_factor": null, "classical_barrier_to_nonradiative_capture_eV": null, "emission_peak_if_radiative_eV": 0.9, "emission_width_at_300_K_eV": 0.15}}}}, "agreement": "The functionals r²SCAN+rVV10, HSE06 and DD-RSH-CAM agree that this defect can turn positive (a donor level), and that it is stable at a charge of +1 and 0. A level counts here however deep it is, and needn't dope the crystal. The one level that can be compared is (+1/0): r²SCAN+rVV10, HSE06 and DD-RSH-CAM put it 27%, 19% and 16% of the way up their gaps, and differ by 11% of the gap. These results aren't independent: the hybrids start from r²SCAN+rVV10's structures and spins, or from each other's, and try no other charge, and r²SCAN+rVV10 takes HSE06's band edges.", "formation_energy_from_the_elements_in_mid_gap": {"about": "The guest comes from its element at 0 K, and any atom that it replaces returns to its own, so no compound limits their chemical potentials. The Fermi level is in the middle of HSE06's gap, and each method has its own lowest charge there. The elements have r²SCAN's structures and magnetic orders in each method, but for weak moments and moves worth under 0.05 eV, and any change that r²SCAN found in a larger supercell is added in each. Unless it's noted otherwise, the r²SCAN and rev-vdW-DF2 values are VASP's, shifted by our DFT code's difference from it on single points in r²SCAN. The HSE06 value comes from the same code and supercells as its levels, with no dispersion forces. The rev-vdW-DF2 value comes from single points in VASP on r²SCAN's structures and spins, at each charge within 0.5 eV of the lowest in r²SCAN. HSE06's and rev-vdW-DF2's formation energies haven't been checked against measurements. HSE06's value rests on elemental Ta, and a hybrid is poorly suited to a metal with partly filled d bands.", "r²SCAN+rVV10": {"program": "VASP, shifted towards our DFT code", "charge": 0, "energy_eV": 2.83}, "HSE06": {"program": "our DFT code", "charge": 0, "energy_eV": 2.85, "by_charge_with_fermi_level_at_valence_band_top_eV": {"+1": 2.65, "0": 2.85}}, "rev-vdW-DF2": {"program": "VASP, shifted towards our DFT code", "charge": 0, "energy_eV": 3.12}, "agreement": {"on_the_sign": "they agree", "spread_eV": 0.29, "spread_as_percent_of_the_mean_size": 10}}, "explaining_quantities": {"about": "These are for the first supercell, and the charges that came out stable, except those whose energy is only an estimate. Each functional relaxes from the last one's structure, and stops once it's predicted to gain under 8 meV more (16 in r²SCAN, after its first step), so distances may be a few hundredths of an Å off its own minimum, or still the last one's. One k-point can split bonds that should be equal, by as much as 6% for a soft centre in a narrow gap, and so a splitting of that size doesn't show a real distortion. A guest's move off its site may be false too. Orbitals are Kohn–Sham ones at the supercell's one k-point, which misses the band edges, and count from that functional's own valence-band top with no correction for the cell's charge, so they aren't transition levels. The nearest atoms needn't all be bonded.", "host_band_edges_on_r²SCAN+rVV10's_structure_with_the_mean_potentials_aligned": {"r²SCAN+rVV10": {"valence_band_top_eV": 0.0, "conduction_band_bottom_eV": 0.73}, "HSE06": {"valence_band_top_eV": -0.23, "conduction_band_bottom_eV": 0.86}}, "host_static_permittivity_in_r²SCAN_principal_values": [13.6, 13.6, 13.6], "r²SCAN+rVV10": {"moments_and_shares": "within VASP's atomic spheres", "nearest_atoms_of_the_replaced_atom_Å": {"Sb": [2.65, 2.65, 2.65, 2.65]}, "by_charge": {"+1": {"nearest_atoms_Å": {"Sb": [2.71, 2.72, 2.72, 2.72]}, "guest_off_its_site_Å": 0.04, "largest_move_of_a_host_atom_Å": 0.11, "the_cell's_moment_μB": 1, "moment_on_the_guest_μB": 0.68, "highest_filled_orbital": {"eV": -0.18, "percent_on_the_guest": 64}, "lowest_empty_orbital": {"eV": 0.33, "percent_on_the_guest": 75}}, "0": {"nearest_atoms_Å": {"Sb": [2.73, 2.73, 2.74, 2.74]}, "guest_off_its_site_Å": 0.03, "largest_move_of_a_host_atom_Å": 0.11, "the_cell's_moment_μB": 2, "moment_on_the_guest_μB": 1.22, "highest_filled_orbital": {"eV": 0.1, "percent_on_the_guest": 72}, "lowest_empty_orbital": {"eV": 1.16, "percent_on_the_guest": 43}}}}, "HSE06": {"moments_and_shares": "Hirshfeld's and Voronoi's, in our DFT code", "nearest_atoms_of_the_replaced_atom_Å": {"Sb": [2.65, 2.65, 2.66, 2.66]}, "by_charge": {"+1": {"nearest_atoms_Å": {"Sb": [2.7, 2.7, 2.7, 2.7]}, "guest_off_its_site_Å": 0.03, "largest_move_of_a_host_atom_Å": 0.08, "the_cell's_moment_μB": 1, "moment_on_the_guest_μB": 0.83, "highest_filled_orbital": {"eV": -0.3, "percent_on_the_guest": 39}, "lowest_empty_orbital": {"eV": 0.73, "percent_on_the_guest": 53}}, "0": {"nearest_atoms_Å": {"Sb": [2.72, 2.72, 2.72, 2.72]}, "guest_off_its_site_Å": 0.02, "largest_move_of_a_host_atom_Å": 0.08, "the_cell's_moment_μB": 2, "moment_on_the_guest_μB": 1.52, "highest_filled_orbital": {"eV": 0.0, "percent_on_the_guest": 49}, "lowest_empty_orbital": {"eV": 1.5, "percent_on_the_guest": 30}}}}, "DD-RSH-CAM": {"moments_and_shares": "Hirshfeld's and Voronoi's, in our DFT code", "nearest_atoms_of_the_replaced_atom_Å": {"Sb": [2.66, 2.66, 2.66, 2.66]}, "by_charge": {"+1": {"nearest_atoms_Å": {"Sb": [2.69, 2.69, 2.69, 2.69]}, "guest_off_its_site_Å": 0.03, "largest_move_of_a_host_atom_Å": 0.07, "the_cell's_moment_μB": 1, "moment_on_the_guest_μB": 0.85, "highest_filled_orbital": {"eV": -0.32, "percent_on_the_guest": 35}, "lowest_empty_orbital": {"eV": 0.73, "percent_on_the_guest": 52}}, "0": {"nearest_atoms_Å": {"Sb": [2.71, 2.71, 2.71, 2.71]}, "guest_off_its_site_Å": 0.02, "largest_move_of_a_host_atom_Å": 0.07, "the_cell's_moment_μB": 2, "moment_on_the_guest_μB": 1.53, "highest_filled_orbital": {"eV": -0.07, "percent_on_the_guest": 46}, "lowest_empty_orbital": {"eV": 1.51, "percent_on_the_guest": 29}}}}}, "structure": {"host": {"relaxed_in": "r²SCAN+rVV10", "relaxed_by": "our DFT code", "cell": {"a": 4.338, "c": 6.129}, "sites": [["Ga", "1a", 0, 0, 0], ["Al", "1c", 0.5, 0.5, 0.5], ["Sb", "2g", 0, 0.5, 0.2487]], "starting_structure": "an ordered model of a disordered alloy, made by putting other elements into a structure from the Materials Project or the Crystallography Open Database and relaxing it with the learned potential PET-OMat"}, "defect_in_r²SCAN+rVV10": {"supercell_vectors_Å": [[-4.338, -8.677, -6.129], [4.338, -8.677, 6.129], [-8.677, 4.338, 6.129]], "the_16_nearest_atoms_from_the_guest_by_charge_Å": {"+1": [["Sb", 0.02, -2.27, 1.49], ["Sb", 0.02, 2.26, 1.5], ["Sb", 2.23, -0.01, -1.55], ["Sb", -2.24, -0.01, -1.55], ["Al", -2.17, 2.16, 3.06], ["Al", -2.18, -2.19, 3.05], ["Al", 2.21, -2.17, 3.05], ["Al", 2.22, 2.16, 3.05], ["Al", -2.15, 2.18, -3.12], ["Al", 2.18, 2.18, -3.12], ["Al", -2.15, -2.2, -3.13], ["Al", 2.18, -2.2, -3.11], ["Ga", 0.01, 4.4, -0.08], ["Ga", -4.4, -0.01, 0.0], ["Ga", 4.41, -0.01, 0.0], ["Ga", 0.03, -4.41, -0.08]], "0": [["Sb", 0.01, 2.25, 1.55], ["Sb", 0.0, -2.25, 1.55], ["Sb", -2.23, -0.01, -1.59], ["Sb", 2.23, 0.0, -1.59], ["Al", -2.18, 2.18, 3.06], ["Al", 2.19, -2.19, 3.06], ["Ga", 0.0, 4.36, -0.05], ["Al", 2.2, 2.19, 3.06], ["Al", -2.18, -2.19, 3.07], ["Ga", 0.02, -4.37, -0.04], ["Ga", 4.37, 0.0, -0.01], ["Ga", -4.37, -0.01, -0.02], ["Al", -2.17, 2.18, -3.11], ["Al", -2.18, -2.19, -3.12], ["Al", 2.18, -2.19, -3.12], ["Al", 2.19, 2.18, -3.12]]}}}, "notes": {"on all the methods": ["Charges from +2 to −4 were calculated, in a supercell of 48 atoms whose images lie 11.5 Å apart. There, at one mean-value k-point, away from Γ, VASP relaxed 81 defect structures with PBEsol, and then, with r²SCAN+rVV10, the best at each charge that the defect held. A relaxation stops, often at its first step in the second functional, once it is predicted to gain under 4 meV more in the first or 8 meV in the second (16 after its first step), and that gain is counted. One that runs out of steps may have up to 50 meV left. The size correction (after Kumagai and Oba) uses a static permittivity of 13.6. Of the structures in PBEsol, 36 began from random distortions, at charges of +2, +1, 0, −1 and −2. Where PBEsol left other forms near the best there, the lowest few were relaxed in r²SCAN+rVV10 too. Last, six in PBEsol began from the best structure of a nearby charge. That stage found no clearly lower state that is counted.", "Only the nearest neighbours are listed, so longer bonds may be left out.", "Every value leaves out spin–orbit coupling, which in r²SCAN+rVV10 narrows the host's gap by 0.21 eV (28%). It is strong in the 5d shell of Ta, so any level or spin that involves that shell is less sure.", "The host was relaxed with its symmetry kept. On a coarser k-mesh that both codes took, VASP's gap with the supercell's PAW files differs from our DFT code's in HSE06 by +0.032 eV (+2.9%), and in DD-RSH-CAM by +0.132 eV (+11.2%). The conduction-band bottom is set by our DFT code's gap, so depths below it from VASP's cells would change by as much against VASP's own.", "DD-RSH-CAM's share of exact exchange comes from the electronic permittivity in r²SCAN, and wasn't made self-consistent. Fitted to the screening in the random-phase approximation on r²SCAN's bands, its inverse range is 1.15 Å⁻¹.", "The search can still miss a lower structure. In 91 settled defects of a random sample, twelve further random starting structures at each charge that they held lowered the least energy at some Fermi level by over 0.1 eV in 11, in r²SCAN's first supercell. The median of those falls was 0.4 eV (17% of the gap), and the largest 1.9 eV. Counting unstable charges too, 27 of 424 states fell by over 0.1 eV. This record's values include no such further random structures.", "To scale any error here, 0.1 eV is 9.1% of this crystal's gap in HSE06. The tests and other runs of ours that the methods' notes cite mostly used earlier builds of the programs."], "on r²SCAN+rVV10": ["Aligned by the mean electrostatic potential, HSE06's valence-band top lies 0.23 eV below r²SCAN+rVV10's, and its conduction-band bottom 0.13 eV above r²SCAN+rVV10's, whose gap is 0.73 eV with the supercell's settings. Unless it is said below, a deep level stays put while those edges move, so its depth changes by that edge's shift.", "With r²SCAN+rVV10, VASP also relaxed the states that are stable or nearly so in a larger supercell, of 96 atoms whose images lie 15.0 Å apart, and corrected them likewise. That changed their energies by +0.08 eV at +2, +0.12 eV at +1 and +0.10 eV at 0. In that cell they and the perfect crystal were last relaxed with four k-points in place of one, which by itself changed their energies by up to 0.11 eV. The results include those changes, while the structures and the relaxation that follows a capture are the first cell's. Any other charge takes the change of the nearest one that was repeated. Counting from the valence-band top, the first cell alone gave (+1/0) at 0.31 eV.", "No negative state was found to be stable in the gap (though the crossing (0/−1) lies only 0.32 eV inside the conduction band).", "At a charge of +1, with one unpaired electron and 80% of the atoms' spin on one Ta, it has 4 Sb at 2.72 Å, where Ga had 4 Sb at 2.65 Å. At a charge of 0, with two unpaired electrons and 82% of the atoms' spin on one Ta, it has 4 Sb at 2.73 Å, where Ga had 4 Sb at 2.65 Å.", "These energies put the crystal 4 meV per atom above its competing phases of other formulas, which is within the functional's error, so it is taken as level with them, which narrows the chemical potentials' range or fixes them.", "At a charge of +1 the defect can capture an electron from the conduction-band bottom, which frees 0.80 eV. The atoms then move, by 1.6 amu^½ Å in mass-weighted distance, and give 0.07 eV to phonons, so the emission peaks at 0.73 eV. They relax too little within the cell for the phonons' energy to be told from noise, but by a classical estimate the band is 0.14 eV wide at half its height at 300 K. As it came, that energy is 29 meV, for a Huang–Rhys factor of 2.4, which is only for information. The two states' parabolas cross 1.9 eV up, which is the classical barrier to capture without light. Any error in HSE06's gap passes into these energies. This isn't the light of a transition within Ta's own d or f shells, which wasn't calculated. With so little relaxation the barrier can't be told from noise either. In our tests of an earlier version of this method in GaN, emission peaks were 0.15 to 0.9 eV too low, or 4 to 26% of its gap.", "Where Ta has a partly filled d or f shell, its levels are less sure, since r²SCAN misplaces such a shell.", "With the Fermi level at the valence-band top, the formation energy is 7.39 eV at a charge of −3 and 8.75 eV at −4. By these runs those charges are never stable, and in a larger cell the defect may not keep them.", "The chemical potentials rest on energies at 0 K in r²SCAN+rVV10, by our DFT code, of the elements, the host and any competing phases, each relaxed within its symmetry and searched for lower magnetic states in small cells. Those phases were picked from lists of known and predicted crystals by earlier calculations and learned potentials' estimates, so one may have been missed. Unmeasured cells that seem to be only the host with a little of the guest weren't counted."], "on HSE06": ["Our DFT code then relaxed the perfect cell and eight of the defect's structures in HSE06, on the same lattice but without dispersion forces. The perfect cell's atoms moved by up to 0.01 Å, which gained 0.00 eV, and the defect's structures were given the same moves beforehand. The valence-band top and the gap of 1.09 eV are HSE06's by our DFT code for the crystal's own cell, whose atoms were relaxed likewise, but on a k-mesh and with its symmetry kept. That hardly changed the gap.", "At each structure's end our DFT code searched for a lower electronic state, with the net spin free. The atoms were held in that search, so it can miss a state that is lower only once they have moved. For the states that count it found none more than 0.03 eV lower.", "With r²SCAN+rVV10, VASP also relaxed the states that are stable or nearly so in a larger supercell, of 96 atoms whose images lie 15.0 Å apart, and corrected them likewise. That changed their energies by +0.08 eV at +2, +0.12 eV at +1 and +0.10 eV at 0. In that cell they and the perfect crystal were last relaxed with four k-points in place of one, which by itself changed their energies by up to 0.11 eV. HSE06 wasn't run in that cell, and its energies at those charges are given the same changes. Any other charge takes the change of the nearest one that was repeated.", "As the Fermi level rises through the gap, the defect's charge goes from +1 to 0. (+1/0) lies 0.21 eV above the valence-band top and 0.89 eV below the conduction-band bottom. No negative state was found to be stable in the gap (though the crossing (0/−1) lies only 0.29 eV inside the conduction band).", "Counting from the valence-band top, the study from r²SCAN+rVV10's energies, in the same gap, has (+1/0) at 0.29 eV.", "At a charge of +1, with one unpaired electron and 83% of the atoms' spin on one Ta, it has 4 Sb at 2.70 Å, where Ga had 4 Sb at 2.65 Å. At a charge of 0, with two unpaired electrons and 76% of the atoms' spin on one Ta, it has 4 Sb at 2.72 Å, where Ga had 4 Sb at 2.65 Å.", "The defect's own relaxation in HSE06 gained 0.01 eV at +2, 0.01 eV at +1, 0.01 eV at 0, 0.01 eV at −1, 0.01 eV at −2, 0.02 eV at −3 and 0.02 eV at −4.", "At a charge of +1 the defect can capture an electron from the conduction-band bottom, which frees 0.89 eV. The atoms then move, by 1.7 amu^½ Å in mass-weighted distance, and give 0.08 eV to phonons, so the emission peaks at 0.81 eV. They relax too little within the cell for the phonons' energy to be told from noise, but by a classical estimate the band is 0.15 eV wide at half its height at 300 K. As it came, that energy is 28 meV, for a Huang–Rhys factor of 2.8, which is only for information. The two states' parabolas cross 2.1 eV up, which is the classical barrier to capture without light. Any error in HSE06's gap passes into these energies. This isn't the light of a transition within Ta's own d or f shells, which wasn't calculated. With so little relaxation the barrier can't be told from noise either. This hybrid's light, as it's calculated here, wasn't checked against measurement.", "Where Ta has a partly filled d or f shell, its levels are less sure, since its starting structures and spins come from semilocal functionals, and a hybrid too can misplace such a shell."], "on DD-RSH-CAM": ["Our DFT code then relaxed the perfect cell and eight of the defect's structures in DD-RSH-CAM, on the same lattice but without dispersion forces. The perfect cell's atoms moved by up to 0.02 Å, which gained 0.02 eV, and the defect's structures were given the same moves beforehand. The valence-band top and the gap of 1.16 eV are DD-RSH-CAM's by our DFT code for the crystal's own cell, whose atoms were relaxed likewise, but on a k-mesh and with its symmetry kept. That narrowed the gap by 0.01 eV. DD-RSH-CAM's share of exact exchange falls from 100% at short range to 8% at long range, which is the inverse of the crystal's electronic permittivity, and is half way between at 0.4 Å.", "At each structure's end our DFT code searched for a lower electronic state, with the net spin free. The atoms were held in that search, so it can miss a state that is lower only once they have moved. For the states that count it found none more than 0.03 eV lower.", "With r²SCAN+rVV10, VASP also relaxed the states that are stable or nearly so in a larger supercell, of 96 atoms whose images lie 15.0 Å apart, and corrected them likewise. That changed their energies by +0.08 eV at +2, +0.12 eV at +1 and +0.10 eV at 0. In that cell they and the perfect crystal were last relaxed with four k-points in place of one, which by itself changed their energies by up to 0.11 eV. DD-RSH-CAM wasn't run in that cell, and its energies at those charges are given the same changes. Any other charge takes the change of the nearest one that was repeated.", "As the Fermi level rises through the gap, the defect's charge goes from +1 to 0. (+1/0) lies 0.18 eV above the valence-band top and 0.98 eV below the conduction-band bottom. No negative state was found to be stable in the gap (though the crossing (0/−1) lies only 0.22 eV inside the conduction band).", "Counting from the valence-band top, the study from r²SCAN+rVV10's energies, in HSE06's gap of 1.1 eV, has (+1/0) at 0.29 eV. That puts (+1/0) 0.80 eV below HSE06's conduction-band bottom.", "At a charge of +1, with one unpaired electron and 84% of the atoms' spin on one Ta, it has 4 Sb at 2.69 Å, where Ga had 4 Sb at 2.66 Å. At a charge of 0, with two unpaired electrons and 77% of the atoms' spin on one Ta, it has 4 Sb at 2.71 Å, where Ga had 4 Sb at 2.66 Å.", "The defect's own relaxation in DD-RSH-CAM gained 0.02 eV at +2, 0.01 eV at +1, 0.01 eV at 0, 0.01 eV at −1, 0.02 eV at −2, 0.02 eV at −3 and 0.04 eV at −4.", "At a charge of +1 the defect can capture an electron from the conduction-band bottom, which frees 0.98 eV. The atoms then move, by 1.8 amu^½ Å in mass-weighted distance, and give 0.08 eV to phonons, so the emission peaks at 0.90 eV. They relax too little within the cell for the phonons' energy to be told from noise, but by a classical estimate the band is 0.15 eV wide at half its height at 300 K. As it came, that energy is 27 meV, for a Huang–Rhys factor of 3.0, which is only for information. The two states' parabolas cross 2.5 eV up, which is the classical barrier to capture without light. Any error in DD-RSH-CAM's gap passes into these energies. This isn't the light of a transition within Ta's own d or f shells, which wasn't calculated. With so little relaxation the barrier can't be told from noise either. This hybrid's light, as it's calculated here, wasn't checked against measurement.", "Where Ta has a partly filled d or f shell, its levels are less sure, since its starting structures and spins come from semilocal functionals, and a hybrid too can misplace such a shell."]}, "run_times": ["HSE06 single point, with a search for lower states, in our DFT code, 2 runs (48 atoms): 128 to 403 s each on 8 vCPUs (AMD EPYC, Intel Xeon).", "HSE06 relaxation, with a search for lower states, in our DFT code, 9 runs (48 atoms): 73 to 1,341 s each on 8 vCPUs (AMD EPYC, Intel Xeon).", "HSE06 band edges of the host in our DFT code (4 atoms): 7 s on 16 vCPUs (AMD EPYC).", "HSE06 relaxation of the host's own cell in our DFT code (4 atoms): 20 s on 8 vCPUs (Intel Xeon).", "HSE06 band edges of the host in our DFT code (4 atoms): 28 s on 8 vCPUs (Intel Xeon).", "DD-RSH-CAM single point, with a search for lower states, in our DFT code, 2 runs (48 atoms): 149 to 233 s each on 8 vCPUs (AMD EPYC).", "DD-RSH-CAM relaxation, with a search for lower states, in our DFT code, 9 runs (48 atoms): 109 to 2,289 s each on 8 vCPUs (AMD EPYC, Intel Xeon).", "DD-RSH-CAM band edges of the host in our DFT code (4 atoms): 7 s on 16 vCPUs (AMD EPYC).", "DD-RSH-CAM relaxation of the host's own cell in our DFT code (4 atoms): 11 s on 8 vCPUs (AMD EPYC).", "DD-RSH-CAM band edges of the host in our DFT code (4 atoms): 43 s on 8 vCPUs (Intel Xeon).", "HSE06 single point of a reference in our DFT code, 2 runs (1 to 4 atoms): 13 to 23 s each on 8 vCPUs (AMD EPYC).", "r²SCAN+rVV10 single point, with a search for lower states, in our DFT code, 3 runs (48 atoms): 51 to 83 s each on 8 vCPUs (AMD EPYC, Intel Xeon).", "r²SCAN+rVV10 single point of a reference in our DFT code, 2 runs (1 to 4 atoms): 4 to 6 s each on 8 vCPUs (AMD EPYC)."]}